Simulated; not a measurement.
{"formula": "CaLa2Te4", "space_group": "I-42d", "property": "large polarons", "method": {"name": "r²SCAN+rVV10, by Fröhlich's model and Feynman's solution of it, from the band masses, the Born charges and the vibrations at Γ, with the response to a field in r²SCAN", "program": "dft", "known_error": "In our tests on six simple semiconductors and halides, the electrons' coupling lay within 20% of the value that follows from measurements in five (listed by Devreese, arXiv:cond-mat/0004497) and was half of it in CuCl (whose measured phonon we took from memory), and holes, edges of d or f bands and compounds of Pb, Bi or Po weren't tested."}, "notes": ["Spin–orbit coupling is left out. Where an edge is made of the levels of Te, other than s levels, it can change that carrier's mass severalfold, and the other values change with the mass.", "Masses are in electron masses, at the polar phonons' energy from each band edge, and α is the Fröhlich coupling. The model leaves out short-range forces, which can trap a carrier whatever its α.", "Here k is in the reciprocal vectors of the cell that is given.", "The remaining notes are on the crystal's structure and ground state.", "The gap in r²SCAN+rVV10 is typically 20 to 30% too narrow, by our tests.", "With spin–orbit coupling a gap in r²SCAN+rVV10 is usually too narrow, so it needn't be nearer the real one than the gap without."], "structure": {"cell": {"a": 9.598, "c": 9.735}, "sites": [["Ca", "4a", 0, 0, 0], ["La", "8d", 0.3739, 0.25, 0.125], ["Te", "16e", 0.0738, 0.1798, 0.3021]], "relaxed_in": "r²SCAN+rVV10", "starting_structure": "a calculated one from the Materials Project"}, "values": {"electron_frohlich_coupling": 1.03, "electron_polaron_binding_meV": 21, "electron_polaron_mass_m_e": 0.58, "hole_frohlich_coupling": null, "hole_polaron_binding_meV": null, "hole_polaron_mass_m_e": null, "mean_longitudinal_polar_phonon_meV": 20}, "ground_state": {"method": "r²SCAN+rVV10", "program": "dft", "energy_above_hull_meV_per_atom": 19, "magnetic_order": "none"}, "notes_on_the_results": {"notes": ["ε∞ is 9.63 and ε₀ is 21.4, and 1/ε∞ − 1/ε₀, as a mean over directions, is 0.0568. The longitudinal polar modes that screen most lie between 15 and 23 meV.", "Electrons, at Γ: the conductivity mass is 0.48, and α uses ⟨√m⟩² = 0.49. Summed over the polar modes, α is 1.03, and with a mean phonon of 20 meV the length √(ħ/2mω) is 19.8 Å. The polaron is bound by 21.0 meV, and its mass is 0.58.", "Holes, at a point near k = (0, 0, 0.22): the conductivity mass is 0.70, and α uses ⟨√m⟩² = 0.72, over 2 bands. Summed over the polar modes, α is 1.28, and with a mean phonon of 20 meV the length √(ħ/2mω) is 16.3 Å. The polaron is bound by 26.0 meV, and its mass is 0.92. With the band's anisotropy, the coupling is taken to add to the polaron's mass as α = 1.48 would in a round band. By direction and band, the masses run from about 0.19 to 2.3 or more, so one mass stands for them only roughly. None of these numbers for the holes counts as a value, since in r²SCAN+rVV10 another valley at the zone-boundary point k = (0, 0, 1), or a flat stretch of the band, lies within 0.05 eV of their edge, and the model leaves that out."]}, "run_times": {"this_property": ["r²SCAN+rVV10 finite-difference Γ-point phonons with their ground state (14 atoms, 32 k-points): 75 s on 16 vCPUs (AMD EPYC).", "r²SCAN DFPT permittivity and Born charges with their ground state (14 atoms, 32 k-points, further k-points of its own for the field's response): 73 s on 4 vCPUs (Intel Xeon Platinum 8488C).", "r²SCAN+rVV10 single point with band energies, 2 runs (14 atoms, 3×3×3 k-mesh): 23 s (bands at 49 k-points) and 23 s (bands at 50 k-points) on 16 vCPUs (AMD EPYC).", "r²SCAN+rVV10 single point with band energies, 3 runs (14 atoms, 3×3×3 k-mesh): from 14 s (bands at 1 k-point) to 34 s (bands at 18 k-points) on 4 vCPUs (AMD EPYC), summing to 81 s.", "Together these used 43 vCPU-minutes."]}}